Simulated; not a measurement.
{"formula": "IrSb3", "space_group": "Im-3", "property": "band gap under pressure", "method": {"name": "r²SCAN, from cells of slightly less and more volume with the shape and atoms relaxed, at 0 K", "program": "dft", "known_error": "In our tests of r²SCAN on nine mostly stiff crystals without moments, the gap's dE/d ln V was on average 1.0 eV from the measured one and its dE/dP 7 meV per GPa, though a soft crystal's error per GPa can be many times that."}, "notes": ["The remaining notes are on the crystal's structure and ground state.", "The ground state's two gaps alone don't show whether spin–orbit coupling has inverted the bands."], "caution": "Some of these results are doubtful; see the notes after them.", "structure": {"cell": {"a": 9.327}, "sites": [["Ir", "8c", 0.25, 0.25, 0.25], ["Sb", "24g", 0, 0.1534, 0.3397]], "relaxed_in": "r²SCAN", "starting_structure": "a measured one from the Crystallography Open Database"}, "values": {"gap_slope_with_pressure_meV_per_GPa": 38.7, "gap_slope_with_log_volume_eV": -4.2, "least_direct_gap_slope_with_log_volume_eV": -4.2, "hydrostatic_bulk_modulus_GPa": 108}, "measured": ["Measured: bulk modulus 105 GPa (skutterudite).", "Measured: bulk modulus 105 GPa (skutterudite, powder, 298 K, Birch fit below 10 GPa, B0' fixed at 6, high-pressure XRD)."], "ground_state": {"method": "r²SCAN", "program": "dft", "energy_above_hull_meV_per_atom": 0, "band_gap_eV": 0.36, "band_gap_with_spin_orbit_eV": 0.37, "magnetic_order": "none"}, "notes_on_the_results": {"notes": ["With 1% less and more volume (steps of 0.01 in ln V), and the shape and atoms relaxed, the pressure changes by +1.11 and −1.06 GPa, which is a bulk modulus of 108 GPa.", "The r²SCAN gap changes by +42 meV when squeezed and by −42 meV when stretched, so dE/d ln V is −4.20 eV and dE/dP is 38.7 meV per GPa.", "The gap stays direct, so the least direct gap has nearly the same slope.", "Spin–orbit coupling may invert the bands, and these values, which leave it out, could then be far off.", "The remaining notes are on the crystal's structure and ground state.", "In r²SCAN, a gap as narrow as this crystal's is often half the real one, or less."]}, "run_times": {"this_property": ["r²SCAN relaxation in a fixed cell, 3 runs (16 atoms, 5×5×5 k-mesh): from 7 s (1 step) to 14 s (4 steps) on 16 vCPUs, summing to 29 s.", "r²SCAN single point with band energies, 3 runs (16 atoms, 4×4×4 k-mesh, bands at 8 k-points): 9 to 13 s each on 4 vCPUs (AMD EPYC), summing to 31 s.", "Together these used 9.8 vCPU-minutes."]}}